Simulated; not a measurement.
{"formula": "NaAuI6", "space_group": "P-1", "property": "relaxed structure and formation energy", "method": {"name": "r²SCAN+rVV10", "program": "dft", "known_error": "On layered crystals in our tests, it missed measured formation enthalpies by 0.08 eV per atom and volumes by 1.9% on average. Its competing phases and elements may have used any of our builds. Put on one zero, their energies agreed within 0.13 meV per atom in nine of ten, but about one magnetic run in fifty ended in another state."}, "notes": ["A learned potential took the relaxation's first steps, and DFT finished it. No distortion of lower symmetry was looked for, except any that an order of spins or orbitals brings, so the crystal may be unstable against one.", "The values with spin–orbit coupling rest on a further run, with no atom moved. All the others leave it out.", "The hull is built from a list of measured and predicted phases of these elements, in the same method. Most of those were relaxed by a learned potential and then loosely by DFT, which in a few left the potential's cell as it was.", "In our tests the cohesive energies of 22 transition metals missed by 0.4 eV per atom on average, and a compound carries its elements' errors in proportion.", "A label such as I1 counts that element's sites, in the structure's order.", "The formation energy is relative to bcc Na, fcc Au and solid I₂.", "Our list of phases has no other structure of this formula, so none was compared.", "With spin–orbit coupling a gap in r²SCAN+rVV10 is usually too narrow, so it needn't be nearer the real one than the gap without."], "caution": "Some of these results are doubtful; see the notes after them.", "structure": {"cell": {"a": 4.526, "b": 7.681, "c": 9.675, "alpha": 91.17, "beta": 105.34, "gamma": 86.86}, "sites": [["Na", "1a", 0, 0, 0], ["Au", "1e", 0.5, 0.5, 0], ["I", "2i", 0.0521, 0.3474, 0.8074], ["I", "2i", 0.3856, 0.1237, 0.5815], ["I", "2i", 0.4123, 0.7798, 0.8321]], "relaxed_in": "r²SCAN+rVV10", "before_relaxation": {"source": "a guess, made by putting other elements into another crystal's structure, and relaxing or resizing it with learned potentials", "space_group": "P-1", "cell": {"a": 4.655, "b": 7.699, "c": 10.077, "alpha": 95.03, "beta": 99.85, "gamma": 91.17}, "sites": [["Na", "1a", 0, 0, 0], ["Au", "1e", 0.5, 0.5, 0], ["I", "2i", 0.0709, 0.3256, 0.8252], ["I", "2i", 0.3957, 0.1077, 0.597], ["I", "2i", 0.4414, 0.7668, 0.8456]]}}, "values": {"formation_energy_eV_per_atom": -0.375, "energy_above_hull_meV_per_atom": 22, "cohesive_energy_eV_per_atom": 2.08, "band_gap_eV": 1.09, "gap_is_direct": false, "least_direct_gap_eV": 1.16, "density_g_per_cm3": 5.03, "volume_Å3_per_atom": 40.48, "magnetic_order": "none", "formation_energy_with_spin_orbit_eV_per_atom": -0.367, "band_gap_with_spin_orbit_eV": 0.94, "least_direct_gap_with_spin_orbit_eV": 1.08, "dimensions_of_bonding": 2, "is_polar": false, "nearest_neighbours_Å": {"Au–I": 2.67, "I–I": 2.77, "Na–I": 3.18}, "neighbours": {"Na": "6 I (2 at 3.18, 2 at 3.27 and 2 at 3.34 Å) [NaI₆ octahedron, angles 70 to 110°]", "Au": "6 I (4 at 2.67 and 2 at 3.63 Å) [AuI₄ square]", "I1": "2 Au at 2.67 and 3.63 Å and 1 Na at 3.34 Å", "I2": "1 I at 2.77 Å", "I3": "1 Au at 2.67 Å and 2 Na at 3.18 and 3.27 Å"}, "lowest_mixture_of_other_formulas": [{"formula": "NaAuI4", "space_group": "P2_1/c", "share_of_atoms": 0.75, "formation_energy_eV_per_atom": -0.529, "structure_is_by_analogy": true}, {"formula": "I2", "share_of_atoms": 0.25}], "energy_above_that_mixture_meV_per_atom": 22}, "notes_on_the_results": {"notes": ["Through its 6 I, Na shares edges with 2 Na and 4 Au. Through its 6 I, Au shares edges with 4 Na and 2 Au.", "The strongest bonds, judged by their lengths, form layers and separate I₂ groups, and the shortest contact between those is I–I at 3.36 Å.", "No moments survive from a start with parallel spins.", "The band gap is indirect, from a point near k = (0.11, −0.39, 0.23) to a point near k = (0.07, 0.39, 0.13). At their nearest, the two edges' k-points lie 0.21 Å⁻¹ apart. The least direct gap lies at a point near k = (0.11, 0.44, 0.08). Here k is in the reciprocal axes of the conventional cell.", "In our tests on compounds of Rh, Ir, Pd, Pt or Au with oxygen or a halogen, so narrow a gap in r²SCAN+rVV10 was typically 45 to 65% narrower than HSE06's, which may itself be too wide."]}, "run_times": {"relaxation_and_ground_state": ["The learned potential PET-MAD, first guess at the structure, which DFT may not use (8 atoms): 18 s on 4 vCPUs (AMD EPYC).", "r²SCAN+rVV10 single point, 2 runs (8 atoms): 8 s (20 k-points) and 21 s (30 k-points, spin-polarised) on 4 vCPUs (Intel Xeon).", "r²SCAN+rVV10 relaxation, 3 runs (8 atoms): from 13 s (72 k-points, 2 steps) to 35 s (60 k-points, 12 steps) on 16 vCPUs (Intel Xeon), summing to 65 s.", "r²SCAN+rVV10 single point with band energies, 2 runs (8 atoms, 36 k-points): 11 s (bands at 132 k-points) and 15 s (bands at 91 k-points) on 16 vCPUs (Intel Xeon).", "r²SCAN+rVV10 single point with band energies, 2 runs (8 atoms, 36 k-points): 17 s (bands at 30 k-points) and 18 s (bands at 15 k-points) on 4 vCPUs (Intel Xeon).", "r²SCAN+rVV10+SOC single point with band energies, 2 runs (8 atoms, 20 k-points): 12 s (with a search for the band edges over many further k-points) and 21 s (bands at 16 k-points) on 16 vCPUs (Intel Xeon).", "Together these used 39 vCPU-minutes."]}}